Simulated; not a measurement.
{"formula": "Pt5InSi", "space_group": "P4/mmm", "property": "phonon-limited electrical resistivity", "method": {"name": "Harmonic phonons and their coupling to the electrons by linear response in PBEsol, with spin–orbit coupling, and then the Boltzmann equation, whose result our own script scales to the converged plasma energy", "program": "dft", "known_error": "In our tests on 16 heavy metals it gave 0.6 to 1.3 times the measured resistivities, and typically 0.85 times."}, "notes": ["The mesh of phonons stands for a supercell 12 Å wide. The electrons' smearing of 0.4 eV, with which the phonons were calculated, can hide a weak charge-density wave. For the sums over the Fermi surface, the phonons and their coupling were interpolated onto a much denser mesh.", "The resistivity that is given without an axis is the inverse of the conductivity's mean over directions, the mean free path is a mean too, and the plasma energy a root mean square.", "In our tests on 19 superconductors, which were without spin–orbit coupling, λ in PBEsol missed the value inferred from experiment by a factor of 1.4 on average.", "It's in PBEsol since the DFT code's linear response in r²SCAN doesn't take spin–orbit coupling."], "caution": "Some of these results are doubtful; see the notes after them.", "structure": {"cell": {"a": 3.96, "c": 7.093}, "sites": [["Pt", "1a", 0, 0, 0], ["Pt", "4i", 0, 0.5, 0.2969], ["In", "1c", 0.5, 0.5, 0], ["Si", "1b", 0, 0, 0.5]], "relaxed_in": "r²SCAN", "starting_structure": "a calculated one from the Materials Project"}, "values": {"resistivity_300K_microohm_cm": 23, "resistivity_by_axis_300K_microohm_cm": {"a": 20, "c": 35}, "resistivity_rise_300K_percent_per_K": 0.35, "resistivity_77K_microohm_cm": 4.6, "resistivity_of_8nm_wire_along_best_of_three_axes_300K_microohm_cm": 36, "current_weighted_mean_free_path_300K_nm": 8.1, "drude_lifetime_300K_fs": 14, "electronic_thermal_conductivity_by_wiedemann_franz_300K_W_per_m_K": 31, "plasma_energy_eV": 3.8, "plasma_energy_by_axis_eV": {"a": 4.1, "c": 3.2}, "root_mean_square_fermi_speed_1e6_m_per_s": 0.42, "states_of_both_spins_at_fermi_level_per_eV_per_atom": 0.51, "electron_phonon_coupling_lambda": 0.3, "transport_electron_phonon_coupling": 0.31, "phonon_energy_below_which_half_of_the_transport_coupling_lies_meV": 11, "phonon_energy_below_which_half_of_the_resistivity_at_77K_lies_meV": 9.9}, "ground_state": {"method": "r²SCAN", "program": "dft", "energy_above_hull_meV_per_atom": 0, "magnetic_order": "none"}, "notes_on_the_results": {"notes": ["The values aren't for the structure given, but for the one to which it relaxes again in PBEsol without spin–orbit coupling, where its volume is 1.3% smaller.", "The density of states is averaged over much less than 0.1 eV, and a mean over that range differs from it.", "In μΩ cm, the resistivity is 1207 times the transport coupling, λ_tr, over the square of the plasma energy in eV, times 0.97 for how fully 300 K excites the phonons, and times 0.95 for the rest: the current favours the states that scatter least, and the bands change within kT of the Fermi level. The rise with temperature and the value at 77 K are by Ziman's formula, which at 77 K lay 10 to 80% above the full Boltzmann equation in our tests.", "The wire is a square one along a, the best of three directions at right angles, whose walls scatter every electron diffusely. Wires in other directions may differ: in our two tests on cubic metals, they gave up to 7% more in NiAl, and about twice as much in ReO₃.", "The mean free path isn't scaled to the converged plasma energy, and its convergence with the mesh for the Fermi surface wasn't checked. With an eighth of the points on the mesh for the Fermi surface, the resistivity comes out 1% lower, and the wire's differs by 1%. The full mesh's density of states is within 3% of the converged one. The phonons' own mesh wasn't refined. At q = (0.5, 0, 0), q = (0.5, 0, 0.5), q = (0.5, 0.5, 0) and q = (0.5, 0.5, 0.5) in the reciprocal axes of the cell that is given, where a distortion would double the primitive cell, the phonons are merely interpolated, so an instability there could be missed."]}, "run_times": {"this_property": ["PBEsol single point, 2 runs (7 atoms): 6 s (96 k-points) and 10 s (810 k-points) on 4 vCPUs (AMD EPYC).", "PBEsol relaxation (7 atoms, 384 k-points, 5 steps): 14 s on 4 vCPUs (AMD EPYC).", "PBEsol+SOC DFPT electron–phonon coupling with its ground state, Boltzmann resistivity and Eliashberg equations (7 atoms, 486 k-points, 18-point q-mesh, 9,216-point fine k- and q-mesh): 2.2 h on 60 vCPUs (Intel Xeon).", "Together these used 130 vCPU-hours."]}}